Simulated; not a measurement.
{"formula": "Rb2Sr2US6", "space_group": "C2/m", "property": "electric field gradients and quadrupole couplings", "method": {"name": "r²SCAN+rVV10", "program": "dft", "known_error": "In our tests on 74 crystals, 83 quadrupole couplings of various elements lay typically 10% from the measured ones, and within 25% four times in five, though small ones can be far off."}, "notes": ["The gradients are for atoms at rest. Vzz is the tensor's principal value of largest size. A coupling is the size of eQVzz/h, for the isotope's tabulated quadrupole moment Q (Stone, IAEA, INDC(NDS)-0833, 2021). A site's number counts its element's sites in the structure's order. The gradients are calculated with harder PAW data than usual, which can change the gradients at elements other than U by about a tenth.", "Spin–orbit coupling is left out, which can move the gradients at and beside U. In our tests it moved some heavy elements' by next to nothing, and Bi's in Bi₂Se₃ by over half.", "The remaining notes are on the crystal's structure and ground state.", "The gap in r²SCAN+rVV10 is typically 20 to 30% too narrow, by our tests.", "With spin–orbit coupling a gap in r²SCAN+rVV10 is usually too narrow, so it needn't be nearer the real one than the gap without."], "values": {"sites": {"Rb": {"Vzz_1e21_V_per_m2": -4.18, "asymmetry": 0.44, "isotope": "87Rb", "quadrupole_coupling_size_MHz": 13.5, "highest_NQR_line_MHz": 6.96}, "Sr": {"Vzz_1e21_V_per_m2": 3.44, "asymmetry": 0.06, "isotope": "87Sr", "quadrupole_coupling_size_MHz": 25.4, "highest_NQR_line_MHz": 4.23}, "U": {"Vzz_1e21_V_per_m2": 4.48, "asymmetry": 0.01, "Vzz_axis": "at 55° to its shortest bond (to S)"}, "S1": {"Vzz_1e21_V_per_m2": 1.29, "asymmetry": 0.15, "isotope": "33S", "quadrupole_coupling_size_MHz": 2.17, "highest_NQR_line_MHz": 1.09}, "S2": {"Vzz_1e21_V_per_m2": 1.42, "asymmetry": 0.32, "isotope": "33S", "quadrupole_coupling_size_MHz": 2.38, "highest_NQR_line_MHz": 1.21}}}, "structure": {"cell": {"a": 7.329, "b": 12.372, "c": 8.024, "beta": 108.38}, "sites": [["Rb", "4g", 0, 0.1773, 0], ["Sr", "4h", 0, 0.3358, 0.5], ["U", "2c", 0, 0, 0.5], ["S", "4i", 0.2194, 0, 0.3061], ["S", "8j", 0.2127, 0.1474, 0.6931]], "relaxed_in": "r²SCAN+rVV10", "starting_structure": "a calculated one from the Alexandria database"}, "ground_state": {"method": "r²SCAN+rVV10", "program": "dft", "energy_above_hull_meV_per_atom": 51, "magnetic_order": "none"}, "run_times": {"this_property": ["r²SCAN+rVV10 single point with electric field gradients (11 atoms, 108 k-points, 800 eV cutoff): 70 s on 16 vCPUs (Intel Xeon)."]}}